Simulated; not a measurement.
{"series": "Ions by the loss of NHMe from Sb(NHMe)X2, in the gas", "what_changes": "the ligand X", "about": "These values are gathered from the members' own records, and the series may have further members that aren't given here. A pair of members is compared in the methods that have both. The methods disagree on it if two put it in opposite orders, each by more than any stated margin, and it's otherwise too close to tell if one is within that margin. Signs are counted likewise. A percentage is null where the mean size is within the margin. Agreement between methods doesn't show that they're right.", "quantities": [{"quantity": "the threshold at 0 K of dissociative attachment, with the electron on what is lost, in eV", "methods_and_checks": ["A threshold is the least energy that an electron has to bring for the parts at rest, with no barrier or resonance calculated, and a negative one means that the step gives out energy. Single points in PySCF, in a triple-zeta basis with diffuse functions (quadruple zeta for CCSD(T)), on ωB97X-D3(BJ) structures, with a shared spin–orbit shift and, unless the value is vertical, zero-point energy. A member may never have been made. Each ion has the lowest form that any start reached. Other isomers weren't searched for, and may lie lower. Thresholds of attachment aren't checked against measurements."], "members": [{"member": "e⁻ + SbH2(NHMe) → SbH2 + NHMe⁻ (X = H)", "ωB97M-V": 1.89, "PBE0-D3(BJ)": 1.94, "r²SCAN-D4": 1.83, "B2GP-PLYP-D3(BJ)": 1.94, "CCSD(T)": 1.89}, {"member": "e⁻ + SbMe2(NHMe) → SbMe2 + NHMe⁻ (X = Me)", "ωB97M-V": 2.09, "PBE0-D3(BJ)": 2.11, "r²SCAN-D4": 2.01, "B2GP-PLYP-D3(BJ)": 2.12, "CCSD(T)": 2.1}, {"member": "e⁻ + SbCl2(NHMe) → SbCl2 + NHMe⁻ (X = Cl)", "ωB97M-V": 2.23, "PBE0-D3(BJ)": 2.26, "r²SCAN-D4": 2.18, "B2GP-PLYP-D3(BJ)": 2.29, "CCSD(T)": 2.26}], "agreement": {"margin": 0.05, "all methods": {"on_each_member's_sign": {"agree": 3, "disagree": 0}, "on_each_pair's_order": {"agree": 3, "disagree": 0}}, "PBE0-D3(BJ) against ωB97M-V": {"on_each_member's_sign": {"agree": 3, "disagree": 0}, "on_each_pair's_order": {"agree": 3, "disagree": 0}, "mean_difference": 0.0333, "mean_absolute_difference_as_percent_of_the_mean_size": 1.6, "mean_absolute_difference_in_changes_between_members_as_percent_of_their_mean_size": 8.8}, "r²SCAN-D4 against ωB97M-V": {"on_each_member's_sign": {"agree": 3, "disagree": 0}, "on_each_pair's_order": {"agree": 3, "disagree": 0}, "mean_difference": -0.0633, "mean_absolute_difference_as_percent_of_the_mean_size": 3.1, "mean_absolute_difference_in_changes_between_members_as_percent_of_their_mean_size": 8.8}, "B2GP-PLYP-D3(BJ) against ωB97M-V": {"on_each_member's_sign": {"agree": 3, "disagree": 0}, "on_each_pair's_order": {"agree": 3, "disagree": 0}, "mean_difference": 0.0467, "mean_absolute_difference_as_percent_of_the_mean_size": 2.3, "mean_absolute_difference_in_changes_between_members_as_percent_of_their_mean_size": 8.8}, "CCSD(T) against ωB97M-V": {"on_each_member's_sign": {"agree": 3, "disagree": 0}, "on_each_pair's_order": {"agree": 3, "disagree": 0}, "mean_difference": 0.0133, "mean_absolute_difference_as_percent_of_the_mean_size": 0.6, "mean_absolute_difference_in_changes_between_members_as_percent_of_their_mean_size": 8.8}}}, {"quantity": "the threshold at 0 K of dissociative ionisation, in eV", "methods_and_checks": ["A threshold is the least energy that an electron has to bring for the parts at rest, with no barrier or resonance calculated, and a negative one means that the step gives out energy. Single points in PySCF, in a triple-zeta basis with diffuse functions (quadruple zeta for CCSD(T)), on ωB97X-D3(BJ) structures, with a shared spin–orbit shift and, unless the value is vertical, zero-point energy. A member may never have been made. Each ion has the lowest form that any start reached. Other isomers weren't searched for, and may lie lower. The check that follows covers only the members that are marked as within it. On 16 measured thresholds of dissociative ionisation (of halomethanes, three hydrides and three carbonyls), ωB97M-V is off by a mean of 0.25 eV (2.1%), which passes the limit of 3% that was set beforehand, as do its trends."], "members": [{"member": "e⁻ + SbH2(NHMe) → SbH2⁺ + NHMe + 2 e⁻ (X = H)", "ωB97M-V": 10.91, "PBE0-D3(BJ)": 10.94, "r²SCAN-D4": 10.95, "B2GP-PLYP-D3(BJ)": 10.91, "CCSD(T)": 10.92}, {"member": "e⁻ + SbMe2(NHMe) → SbMe2⁺ + NHMe + 2 e⁻ (X = Me)", "ωB97M-V": 9.95, "PBE0-D3(BJ)": 9.89, "r²SCAN-D4": 9.87, "B2GP-PLYP-D3(BJ)": 9.96, "CCSD(T)": 10.03}, {"member": "e⁻ + SbCl2(NHMe) → SbCl2⁺ + NHMe + 2 e⁻ (X = Cl)", "ωB97M-V": 10.95, "PBE0-D3(BJ)": 10.86, "r²SCAN-D4": 10.77, "B2GP-PLYP-D3(BJ)": 10.93, "CCSD(T)": 10.98}], "agreement": {"margin": 0.05, "all methods": {"on_each_member's_sign": {"agree": 3, "disagree": 0}, "on_each_pair's_order": {"agree": 2, "disagree": 1}}, "PBE0-D3(BJ) against ωB97M-V": {"on_each_member's_sign": {"agree": 3, "disagree": 0}, "on_each_pair's_order": {"agree": 2, "disagree": 0, "too_close_to_tell": 1}, "mean_difference": -0.04, "mean_absolute_difference_as_percent_of_the_mean_size": 0.6, "mean_absolute_difference_in_changes_between_members_as_percent_of_their_mean_size": 12.0}, "r²SCAN-D4 against ωB97M-V": {"on_each_member's_sign": {"agree": 3, "disagree": 0}, "on_each_pair's_order": {"agree": 2, "disagree": 0, "too_close_to_tell": 1}, "mean_difference": -0.0733, "mean_absolute_difference_as_percent_of_the_mean_size": 0.9, "mean_absolute_difference_in_changes_between_members_as_percent_of_their_mean_size": 22.0}, "B2GP-PLYP-D3(BJ) against ωB97M-V": {"on_each_member's_sign": {"agree": 3, "disagree": 0}, "on_each_pair's_order": {"agree": 2, "disagree": 0, "too_close_to_tell": 1}, "mean_difference": -0.00333, "mean_absolute_difference_as_percent_of_the_mean_size": 0.1, "mean_absolute_difference_in_changes_between_members_as_percent_of_their_mean_size": 3.0}, "CCSD(T) against ωB97M-V": {"on_each_member's_sign": {"agree": 3, "disagree": 0}, "on_each_pair's_order": {"agree": 2, "disagree": 0, "too_close_to_tell": 1}, "mean_difference": 0.04, "mean_absolute_difference_as_percent_of_the_mean_size": 0.4, "mean_absolute_difference_in_changes_between_members_as_percent_of_their_mean_size": 7.0}}}, {"quantity": "the threshold at 0 K of dissociative attachment, with the electron on what remains, in eV", "methods_and_checks": ["A threshold is the least energy that an electron has to bring for the parts at rest, with no barrier or resonance calculated, and a negative one means that the step gives out energy. Single points in PySCF, in a triple-zeta basis with diffuse functions (quadruple zeta for CCSD(T)), on ωB97X-D3(BJ) structures, with a shared spin–orbit shift and, unless the value is vertical, zero-point energy. A member may never have been made. Each ion has the lowest form that any start reached. Other isomers weren't searched for, and may lie lower. Thresholds of attachment aren't checked against measurements."], "members": [{"member": "e⁻ + SbH2(NHMe) → SbH2⁻ + NHMe (X = H)", "ωB97M-V": 0.96, "PBE0-D3(BJ)": 0.91, "r²SCAN-D4": 0.8, "B2GP-PLYP-D3(BJ)": 1.05, "CCSD(T)": 1.0}, {"member": "e⁻ + SbMe2(NHMe) → SbMe2⁻ + NHMe (X = Me)", "ωB97M-V": 1.64, "PBE0-D3(BJ)": 1.6, "r²SCAN-D4": 1.5, "B2GP-PLYP-D3(BJ)": 1.68, "CCSD(T)": 1.64}, {"member": "e⁻ + SbCl2(NHMe) → SbCl2⁻ + NHMe (X = Cl)", "note": "The methods disagree on the spin of SbCl2⁻: the triplet is lower in PBE0-D3(BJ) and r²SCAN-D4, by up to 0.10 eV. The relaxed SbCl2⁻ is taken as the singlet in every method.", "ωB97M-V": 0.73, "PBE0-D3(BJ)": 0.74, "r²SCAN-D4": 0.7, "B2GP-PLYP-D3(BJ)": 0.83, "CCSD(T)": 0.81}], "agreement": {"margin": 0.05, "all methods": {"on_each_member's_sign": {"agree": 3, "disagree": 0}, "on_each_pair's_order": {"agree": 3, "disagree": 0}}, "PBE0-D3(BJ) against ωB97M-V": {"on_each_member's_sign": {"agree": 3, "disagree": 0}, "on_each_pair's_order": {"agree": 3, "disagree": 0}, "mean_difference": -0.0267, "mean_absolute_difference_as_percent_of_the_mean_size": 3.0, "mean_absolute_difference_in_changes_between_members_as_percent_of_their_mean_size": 6.6}, "r²SCAN-D4 against ωB97M-V": {"on_each_member's_sign": {"agree": 3, "disagree": 0}, "on_each_pair's_order": {"agree": 3, "disagree": 0}, "mean_difference": -0.11, "mean_absolute_difference_as_percent_of_the_mean_size": 9.9, "mean_absolute_difference_in_changes_between_members_as_percent_of_their_mean_size": 14.3}, "B2GP-PLYP-D3(BJ) against ωB97M-V": {"on_each_member's_sign": {"agree": 3, "disagree": 0}, "on_each_pair's_order": {"agree": 3, "disagree": 0}, "mean_difference": 0.0767, "mean_absolute_difference_as_percent_of_the_mean_size": 6.9, "mean_absolute_difference_in_changes_between_members_as_percent_of_their_mean_size": 6.6}, "CCSD(T) against ωB97M-V": {"on_each_member's_sign": {"agree": 3, "disagree": 0}, "on_each_pair's_order": {"agree": 3, "disagree": 0}, "mean_difference": 0.04, "mean_absolute_difference_as_percent_of_the_mean_size": 3.6, "mean_absolute_difference_in_changes_between_members_as_percent_of_their_mean_size": 8.8}}}]}